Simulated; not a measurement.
{"formula": "ZnSe", "space_group": "P6_3mc", "property": "barrier to an atom's migration", "of": {"atom": "Se", "mechanism": "interstitial", "path": "the easiest"}, "method": {"name": "r²SCAN in a supercell, on paths from nudged elastic bands in the learned potential PET-MAD", "program": "The DFT code, with UPET 0.3.1 and ASE 3.30 for the paths", "known_error": "For insulators' own interstitials we have compared only four barriers with measurements, and plain r²SCAN was 0.2 to 0.4 eV too low for F in three fluorites, and 0.06 for Ag in AgBr."}, "notes": ["The barrier is the least energy, above the lowest form of one isolated interstitial, at which the hops that were found join into an endless path. The energy to make the interstitial, its binding to other defects, and zero-point motion are left out.", "The supercell has 48 atoms and repeats every 10.4 Å, with the crystal's lattice held. The supercell is neutral, but its interstitial may pass charge to the crystal's bands, and a real one may be charged.", "The potential's own figures, the hops' lengths and the size corrections come from structures that the learned potential PET-MAD relaxed and DFT didn't. The potential was trained on r²SCAN.", "Each energy has its own size correction, for the strain between the defect and its periodic copies, which the potential finds in a cell of 192 atoms.", "For such a defect a potential can be much farther from DFT than for a simple ion in a salt.", "The search follows a limited number of forms and hops, and can miss a lower path.", "Fixed settings of the search for hops, unless a run says otherwise: BFGS relaxes the defect's forms to 0.015 eV/Å or for 150 steps, whichever comes first. Each hop is first relaxed halfway along, in up to 5 of the roomiest ways past the atoms in between. Only hops that may bear on a barrier, and a few more, get a band, by one of those ways. Another way gets one only if its middle lies below that band's top, so a lower way can be missed. A band starts with 5 to 9 images between its ends, and has springs of 1 eV/Å² and the improved tangent. FIRE moves it to 0.3 eV/Å or for 25 steps, and then, with its top image climbing and looser limits for the others, to 0.04 eV/Å or for 80 steps. A band that passes a resting place is split there. A top image that hasn't settled is then moved on its own, by BFGS. A hop is given up if its ends relax to other places, if over 0.12 eV/Å is left on its top image, or if an atom jumps over 2.2 Å between images. In a larger cell BFGS relaxes each form and saddle to 0.01 eV/Å or for 110 steps, with a saddle kept from moving along its band. Any band still running 120 minutes into the search is stopped, and so is any relaxation at 180 minutes.", "Fixed settings of DFT's correction of a hop: it takes up to 10 quasi-Newton steps, which start from the potential's force constants and move no atom over 0.2 Å. They end once the next is predicted to change the energy by under 0.02 eV, or 0.06 after the last that is allowed, and that change is added. A saddle whose first forces reach 0.15 eV/Å (rms) is also tested by a step off it, if any step is left.", "The remaining notes are on the crystal's structure and ground state.", "The gap in r²SCAN is typically 20 to 30% too narrow, by our tests."], "values": {"barrier_eV": 0.34, "path_crosses_the_crystal": "in all three directions", "hops_calculated_in_DFT": [{"between": "form B and form C", "atoms_move_by_Å": [1.26, 1.03], "saddle_above_the_lowest_form_eV": 0.32}, {"between": "form B and form C", "atoms_move_by_Å": [1.19, 1.15], "saddle_above_the_lowest_form_eV": 0.34}], "energy_above_the_lowest_form_eV": {"form A": 0.0, "form B": 0.13, "form C": 0.22}, "size_correction_in_the_barrier_eV": 0.0, "by_the_learned_potential_alone": {"barrier_eV": 0.47, "energies_along_the_limiting_hop_without_size_correction_eV": [0.22, 0.27, 0.33, 0.37, 0.41, 0.47, 0.47]}}, "structure": {"cell": {"a": 4, "c": 6.57}, "sites": [["Zn", "2b", "1/3", "2/3", 0], ["Se", "2b", "1/3", "2/3", 0.374]], "relaxed_in": "r²SCAN", "starting_structure": "a measured one from the Crystallography Open Database"}, "ground_state": {"method": "r²SCAN", "program": "dft", "energy_above_hull_meV_per_atom": 0, "magnetic_order": "none"}, "notes_on_the_results": {"notes": ["As the potential relaxes it, without DFT, the interstitial can rest in several forms. Form A is a pair of Se atoms 2.40 Å apart, in place of one on a site of Se. Form B, which is 0.22 eV higher, is a pair of Se atoms 2.32 Å apart, in place of one on a site of Se. Form C, which is 0.33 eV higher, is at (0.00, 0.50, 0.15), with 1 Zn at 2.28 Å and 2 Se at 2.46 to 2.68 Å.", "For the lowest interstitial, the limiting saddle and the other forms, DFT's energy is that of a structure which the potential relaxed and DFT didn't, since DFT's forces on it were already small.", "In the potential the limiting hop only rises, with no saddle, so its top is the interstitial at its upper end.", "The interstitial and the saddle were both started with a spin, and ended with none.", "On the potential's interstitial and saddle, r²SCAN found forces of 0.05 eV/Å (rms), for which the change from relaxing, under 0.02 eV, was only estimated.", "Of 17 candidate hops, the potential has a finished band for 6. With no correction for the cell's size, it has the limiting hop's top at 0.47 eV. The lowest hops that this calculation left to the potential are one from form A to form A, of 1.89 Å along a, with its top at 0.20 eV; one from form B to form B, of 1.01 Å along a, at 0.26 eV; one from form A to form B, of 1.45 Å, at 0.31 eV.", "In the supercell the potential has 0.47 eV for the saddle that limits its own easiest path, and on the same structures, with no atom moved, a second potential, PET-OMat, has 0.36 eV."]}, "run_times": {"this_property": ["The learned potential PET-MAD, relaxations and nudged elastic bands for an interstitial's hops, then single points of the smaller cell in PET-OMat (49 atoms, at least 6 paths, minima and saddles relaxed again with 193 atoms): 2.8 min on 16 vCPUs (AMD EPYC).", "The learned potential PET-MAD, finite-difference Hessian to precondition DFT's steps, 5 runs (49 atoms): 26 to 37 s each on 4 vCPUs, summing to 2.5 min.", "r²SCAN single point, 6 runs (49 atoms, 1 k-point, spin-polarised): 41 to 47 s each on 4 vCPUs (AMD EPYC), summing to 4.3 min.", "Together these used 72 vCPU-minutes."]}}